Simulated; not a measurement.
{"formula": "Cs2LaCuCl6", "space_group": "Fm-3m", "property": "orbital make-up of the electronic states", "method": {"name": "r²SCAN+rVV10, with Löwdin's projections of the states", "program": "our DFT code", "known_error": "In our tests on 61 crystals, our DFT code and VASP agreed within 0.05 eV on a centre and 1 point on a share nine times in ten, but another choice of orbitals often changes a share by 10 to 60% of itself, and typically moves a centre by 0.1 eV, or by 0.3 for an early metal's d and 0.7 for a metal's p."}, "notes": ["Our DFT code projects the states on free atoms' orbitals, made orthogonal by Löwdin's method, and our own script averages over energy, so counts and shares are approximate.", "A shell's centre is the mean energy of the middle 80% of its filled states, over all its element's atoms, and its marks are the means around their 10% and 90% points. Its count includes its share of the bonds, so a formally empty shell has one too.", "Energies are from the valence-band top, and states are counted down to −12 eV, or −17 for Cs 5p, La 5d and Cl 3p. A shell may have gaps between its marks, so its centre is a mean and needn't be a level. Weight in a distant band can pull a mark far out, and the centre too.", "The shares of the highest filled and the lowest empty state are means over any states that are degenerate with them. Those within 0.3 eV can differ, since a flatter band nearby can outweigh that state.", "The rest of the states lies in shells that aren't named, such as most elements' outer s, or in no orbital, as between the atoms. Most metals' empty p shells aren't projected on, so their neighbours' counts and shares take in part of that weight.", "The empty d shell of Cs isn't projected on, so the other atoms' shares take in part of that weight.", "The d shell of La is wide enough to take in part of the neighbours' states, so its weight in the filled states can be too high.", "The f shell of La is empty in the free atom, so its count is mixed in from other states, and its weight in the filled states depends much on the projection.", "r²SCAN puts the empty f levels of La too low, so their share of the lowest empty states can be too high.", "These states are calculated without spin–orbit coupling, which would split Cs 5p.", "The remaining notes are on the crystal's structure and ground state.", "r²SCAN binds monovalent Cu in halides too weakly against divalent Cu and the metal, by 0.3 to 0.5 eV for each Cu atom in our tests against measurement. So it makes the real CuCl, CuBr and CuI unstable, and halides with less Cu too stable.", "r²SCAN+rVV10 puts Cu's and Ag's filled d levels too high, so such a compound's gap is typically 1 to 2 eV too narrow, and can close."], "values": {"filled_shells": {"Cs 5p": {"electrons_per_atom": 6.0, "centre_eV": -8.7, "lower_mark_eV": -8.8, "upper_mark_eV": -8.6}, "La 5d": {"electrons_per_atom": 1.7, "centre_eV": null, "lower_mark_eV": null, "upper_mark_eV": -2.8}, "La 4f": {"electrons_per_atom": 0.2, "centre_eV": -3.25, "lower_mark_eV": -4.5, "upper_mark_eV": -0.2}, "Cu 3d": {"electrons_per_atom": 9.9, "centre_eV": -0.52, "lower_mark_eV": -2.1, "upper_mark_eV": -0.1}, "Cl 3p": {"electrons_per_atom": 5.5, "centre_eV": -3.92, "lower_mark_eV": -5.1, "upper_mark_eV": -3.1}}, "shares_within_0.3_eV_of_the_valence_band_top_percent": {"Cu 3d": 83, "Cl 3p": 11, "La 5d": 2, "La 4f": 1, "the rest": 3}, "shares_within_0.3_eV_of_the_conduction_band_bottom_percent": {"La 4f": 95, "Cl 3p": 2, "La 5d": 1, "the rest": 3}, "shares_of_the_highest_filled_state_percent": {"Cu 3d": 80, "Cl 3p": 16, "La 4f": 2, "the rest": 2}, "shares_of_the_lowest_empty_state_percent": {"La 4f": 98, "the rest": 2}}, "structure": {"cell": {"a": 10.554}, "sites": [["Cs", "8c", 0.25, 0.25, 0.25], ["La", "4a", 0, 0, 0], ["Cu", "4b", 0.5, 0.5, 0.5], ["Cl", "24e", 0.2618, 0, 0]], "relaxed_in": "r²SCAN+rVV10", "starting_structure": "a calculated one from the Alexandria database"}, "ground_state": {"method": "r²SCAN+rVV10", "program": "our DFT code", "energy_above_hull_meV_per_atom": 52, "magnetic_order": "none"}, "notes_on_the_results": {"notes": ["Part of La 5d lies far down, among the s bands, which pull its lower mark down to −16.1 eV, and can pull its centre too, which comes out at −6.05 eV, so neither is given as a value.", "The highest energy at which Cs 5p holds most of the states is −8.58 eV, and the next band begins 2.50 eV above that."]}, "run_times": {"this_property": ["Our DFT code, r²SCAN+rVV10 single point with density of states (10 atoms, 4×4×4 k-mesh, 9×9×9 k-mesh for the density of states): 6 s on 16 vCPUs (AMD EPYC)."]}}